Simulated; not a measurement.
{"formula": "FrYSe4", "space_group": "P4/nbm", "property": "spin–orbit splittings at the band edges", "method": {"name": "r²SCAN with spin–orbit coupling", "program": "dft", "known_error": "In our tests on 11 semiconductors with no atom heavier than tellurium, r²SCAN's split-off energies were typically 5% under the measured ones (in Carrier and Wei, arXiv:cond-mat/0403409), while its gaps are usually too narrow, and its spin splittings have had only one test against measurement (Sakano et al., arXiv:1205.3005)."}, "notes": ["The bands, and so the gap, were made self-consistent with spin–orbit coupling, with no atom moved.", "The crystal has an inversion, which with time reversal keeps every level twofold, so no band's spins are split.", "Coordinates of k are in the reciprocal axes of the conventional cell.", "The remaining notes are on the crystal's structure and ground state.", "Nearly all the compounds of Fr from which the hull is built are copies of like elements' compounds, so a missing competing phase is likelier than usual."], "caution": "The crystal's structure or ground state is in some doubt; see the notes after the results.", "structure": {"origin_choice": 2, "cell": {"a": 6.277, "c": 9.078}, "sites": [["Fr", "2a", 0.25, 0.25, 0], ["Y", "2b", 0.25, 0.25, 0.5], ["Se", "8m", 0.1148, 0.8852, 0.3128]], "relaxed_in": "r²SCAN+rVV10", "starting_structure": "a guess, made by putting other elements into another crystal's structure, with its cell estimated from like compounds, by learned potentials and a fit to DFT's volumes"}, "values": {"r²SCAN_gap_without_the_coupling_eV": 0.79, "r²SCAN_gap_with_the_coupling_eV": 0.78, "valence_top_at": "Γ", "conduction_bottom_at": "near k = (0.28, 0.28, 0)", "valence_spin_splitting_meV": 0, "valence_spin_splitting_coefficient_α_eV_Å": 0, "conduction_spin_splitting_meV": 0, "conduction_spin_splitting_coefficient_α_eV_Å": 0}, "ground_state": {"method": "r²SCAN+rVV10", "program": "dft", "energy_above_hull_meV_per_atom": 0, "magnetic_order": "none"}, "notes_on_the_results": {"notes": ["Without the coupling, neither edge is a threefold level that lies clear of the other bands, so no split-off energy is given.", "The remaining notes are on the crystal's structure and ground state.", "At its size, the gap in r²SCAN+rVV10 is typically 20 to 40% too narrow, by our tests, and can be under half the real one."]}, "run_times": {"this_property": ["r²SCAN single point, 2 runs (12 atoms): 25 s (36 k-points) and 36 s (100 k-points) on 4 vCPUs (Intel Xeon).", "r²SCAN single point with band energies, 3 runs (12 atoms, 64 k-points): from 30 s (bands at 11 k-points) to 66 s (bands at 43 k-points) on 4 vCPUs (Intel Xeon), summing to 2.5 min.", "r²SCAN+SOC single point with band energies (12 atoms, 36 k-points, with a search for the band edges over many further k-points): 12 min on 16 vCPUs (Intel Xeon).", "Together these used 3.4 vCPU-hours."]}}